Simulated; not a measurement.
{"material": "amorphous Sb₃₄Ge₅Se₅₆S₅", "nominal_atomic_percent": {"Ge": 5.0, "S": 5.0, "Sb": 34.0, "Se": 56.0}, "how_its_cells_were_made": "A learned potential (a NEP) cooled 6 melts of about 100 atoms (starting temperature 1200 K) at 0.7 K/ps, under 0.3 GPa, and another, PET-MAD, annealed them. VASP, in r²SCAN+rVV10 without spin, then relaxed each glass's atoms and volume at 0 K. The melts were cooled under a load, which was chosen to bring six trial glasses near their measured densities. So fast a quench leaves more disorder than a real glass has, and the composition may really crystallise or unmix.", "cell": "Number 3 of 6. One cell's values scatter about the glass's.", "atoms_in_the_cell": {"Ge": 5, "S": 5, "Sb": 34, "Se": 56}, "structure": {"method": "A learned potential's quench, last relaxed in r²SCAN+rVV10 by our DFT code.", "cubic_cell_side_angstrom": 14.455, "positions_angstrom": {"Ge": [[11.16, 12.98, 9.2], [2.86, 7.32, 11.92], [6.48, 6.93, 3.08], [12.86, 0.27, 4.54], [8.36, 7.7, 14.44]], "S": [[1.61, 9.0, 11.29], [6.14, 0.14, 1.69], [9.58, 12.33, 7.77], [7.17, 6.32, 13.23], [8.84, 3.49, 6.48]], "Sb": [[13.64, 5.5, 11.28], [6.44, 12.39, 0.66], [2.49, 4.02, 8.33], [5.04, 13.66, 11.56], [14.25, 0.89, 7.95], [0.14, 12.18, 0.63], [12.41, 10.86, 3.96], [3.0, 10.05, 2.39], [9.07, 7.89, 7.24], [4.71, 13.72, 3.5], [0.01, 7.65, 4.52], [10.06, 7.18, 10.81], [13.12, 5.81, 7.47], [10.59, 3.26, 3.59], [1.15, 2.62, 4.2], [3.03, 3.15, 0.63], [8.22, 10.94, 9.3], [8.59, 12.31, 3.77], [5.46, 9.86, 12.99], [8.22, 4.05, 13.89], [5.16, 7.07, 8.32], [4.79, 0.16, 7.75], [3.9, 10.7, 6.24], [8.7, 1.15, 7.14], [11.53, 8.89, 14.15], [11.93, 1.23, 0.48], [3.42, 5.53, 4.19], [10.16, 1.06, 11.71], [13.49, 13.25, 11.39], [3.03, 10.59, 10.01], [7.01, 3.87, 4.73], [6.96, 3.57, 10.47], [1.61, 1.94, 11.66], [14.18, 5.61, 1.38]], "Se": [[3.09, 12.58, 1.77], [7.72, 6.46, 8.99], [13.94, 11.13, 12.81], [10.83, 0.65, 3.39], [1.61, 6.33, 6.07], [4.91, 4.71, 7.18], [13.09, 5.55, 3.72], [9.22, 9.5, 13.07], [3.55, 2.16, 3.01], [8.27, 6.19, 4.47], [12.77, 8.19, 6.46], [2.56, 9.19, 7.88], [5.56, 5.03, 2.14], [11.66, 0.83, 8.98], [6.21, 2.75, 12.84], [0.22, 6.75, 9.32], [7.27, 9.78, 7.14], [2.91, 0.9, 13.74], [6.12, 11.41, 3.7], [1.38, 5.62, 12.76], [4.13, 5.91, 10.45], [9.96, 10.11, 4.24], [8.22, 2.72, 2.74], [8.95, 12.07, 1.23], [2.97, 13.11, 6.58], [3.67, 2.42, 10.1], [6.55, 0.41, 5.79], [7.5, 1.16, 9.52], [12.2, 12.25, 1.79], [0.65, 9.74, 1.27], [9.4, 4.0, 11.53], [3.99, 7.95, 13.92], [5.6, 12.48, 9.14], [11.53, 3.7, 1.16], [9.45, 0.92, 14.25], [12.52, 1.95, 12.47], [11.07, 5.44, 9.06], [4.78, 7.76, 4.54], [7.26, 13.16, 12.71], [3.67, 11.78, 12.79], [0.45, 3.12, 1.04], [2.08, 6.57, 2.11], [5.36, 9.37, 10.47], [1.45, 14.06, 10.52], [1.85, 10.42, 4.67], [7.13, 8.78, 1.72], [10.4, 6.79, 0.77], [10.37, 12.69, 11.41], [13.24, 11.81, 9.21], [14.33, 3.12, 9.2], [12.52, 7.96, 11.85], [13.01, 2.18, 5.93], [10.45, 9.2, 9.15], [2.35, 1.98, 6.54], [12.58, 12.75, 5.79], [0.5, 0.22, 3.44]]}}, "density": {"method": "The volume that VASP's r²SCAN+rVV10 gave after the learned potential's quench.", "known_error": "It was about 4% under the measured density in 32 chalcogenide glasses and films.", "g_per_cm3": 4.99}, "thermal_conductivity": {"method": "Calculated by the harmonic theory of Allen and Feldman, in r²SCAN+rVV10 without spin, by our plane-wave PAW DFT code. That relaxed the cell's atoms again at its volume, to 0.003 eV/Å, and found its force constants by perturbation theory, at 300 eV and Γ. They were interpolated to 4×4×4 wavevectors, with the long-ranged forces of the Born charges. A mode's diffusivity sums its couplings to the others by the heat flux, and we gave that sum's delta function a Gaussian's standard deviation of 0.35 meV, which is four spacings of the lower half of the modes. The modes have Bose–Einstein statistics, and the structure is frozen at every temperature. Anharmonicity, the long free paths of sound waves, any electrons' heat and a film's interfaces are left out.", "known_error": "It usually reads low, and it failed its check on changes. For about 35 chalcogenide glasses and films at room temperature, it gave a median of about 0.75 of the measured value, and 0.6 to 1.15 for eight in ten. Most bulk selenides read about 0.7, as did Ge₂Sb₂Te₅, the best-measured film, while one laboratory's films and two Te-rich glasses mostly read high. It followed the changes among bulk Ge–Ga–Se glasses, but among like tellurides it did worse than assuming none. Other temperatures are unchecked, and many such glasses soften or crystallise below 600 K.", "at_300_k_w_per_m_k": 0.168, "along_x_y_and_z_at_300_k_w_per_m_k": [0.169, 0.146, 0.19], "by_temperature_w_per_m_k": {"100 K": 0.15, "150 K": 0.16, "200 K": 0.165, "250 K": 0.167, "300 K": 0.168, "400 K": 0.169, "500 K": 0.17, "600 K": 0.17}}, "dielectric_response": {"method": "Perturbation theory in r²SCAN+rVV10 by our DFT code, on one shifted k-point, with the ions' part from the harmonic modes at Γ. One soft mode can dominate that part in a cell.", "known_error": "These weren't checked against measurements, and defect levels in a quenched cell's gap can inflate them. In 99 chalcogenide cells the electronic constant was a median 6% above that of a method in VASP, and the static one 9%.", "electronic_dielectric_constant": 9.49, "static_dielectric_constant": 24.7, "mean_born_charges_e": {"Ge": 2.61, "S": -1.98, "Sb": 3.19, "Se": -1.99}}, "run_times": ["r²SCAN+rVV10 relaxation, perturbation theory with a field and Allen–Feldman sums in our DFT code (100 atoms): 1,102 s on 16 vCPUs (AMD EPYC)."]}